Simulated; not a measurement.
{"formula": "K3Nb2AsSe11", "space_group": "Cc", "property": "the band gap in LAK, TASK, mTASK or HLE17, semilocal stand-ins for a hybrid", "method": {"name": "a meta-GGA made for gaps, starting from the crystal as relaxed in r²SCAN+rVV10", "program": "VASP 6.6.1", "settings": {"functional": "LAK"}, "run_in": "LAK", "in_general": "Each meta-GGA is self-consistent on the ground state's structure and magnetic order, without spin–orbit coupling. Against measured gaps, our mean signed errors for s–p semiconductors and for insulators over 4.5 eV were: TASK +0.1 and −0.5 eV, mTASK +0.4 and +0.5, LAK −0.2 and −2.4, HLE17 −0.3 and −1.7, and r²SCAN −0.6 and −2.5. All were low for oxides with empty d shells, and TASK averaged −0.7 in oxides and fluorides. VASP gives the levels, and our own scripts find the band edges. Any check in GPAW calls Libxc through a wrapper of our own for LAK and HLE17, and makes some of its PAW files afresh."}, "values": {"band_gap_in_LAK_in_eV": 1.61, "excess_of_the_least_direct_gap_over_the_band_gap_in_LAK_in_eV": 0.06}, "structure": {"cell": {"a": 14.928, "b": 12.868, "c": 9.944, "beta": 100.68}, "sites": [["K", "4a", 0, 0.0687, 0], ["K", "4a", 0.1174, 0.4192, 0.7527], ["K", "4a", 0.2453, 0.0758, 0.6643], ["Nb", "4a", 0.1996, 0.2265, 0.2715], ["Nb", "4a", 0.3851, 0.2927, 0.0865], ["As", "4a", 0.4619, 0.1501, 0.8164], ["Se", "4a", 0.0391, 0.1704, 0.6717], ["Se", "4a", 0.0881, 0.3115, 0.0707], ["Se", "4a", 0.1184, 0.3494, 0.4265], ["Se", "4a", 0.127, 0.0751, 0.3305], ["Se", "4a", 0.2031, 0.2017, 0.0107], ["Se", "4a", 0.2995, 0.4658, 0.0251], ["Se", "4a", 0.3088, 0.4064, 0.2503], ["Se", "4a", 0.3334, 0.2465, 0.4824], ["Se", "4a", 0.3695, 0.1548, 0.293], ["Se", "4a", 0.393, 0.3168, 0.8251], ["Se", "4a", 0.3957, 0.0916, 0.0096]], "relaxed_in": "r²SCAN+rVV10", "starting_structure": "a measured one from the Crystallography Open Database"}, "notes_on_the_results": {"notes": ["Band gap in LAK, by VASP, on the structure that r²SCAN+rVV10 gave: 1.61 eV, indirect, from a point near k = (0, 0.67, 0) to a point near k = (0.85, 0, −0.54). The least direct gap is 1.67 eV, at a point near k = (0.75, 0.16, −0.58). Here k is in the reciprocal axes of the conventional cell.", "Band gap in r²SCAN+rVV10 itself, by our DFT code in the ground state: 1.42 eV, indirect, from a point near k = (0, 0.6, 0) to a point near k = (0.85, 0, −0.54)."]}, "run_times": {"this_calculation": ["VASP, LAK ground state and band-edge search (34 atoms, 12 k-points): 84 min on 16 vCPUs (AMD EPYC)."]}}